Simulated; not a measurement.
{"formula": "Rb2Se2", "space_group": "P-62m", "property": "point defect", "of": {"defect": "Se vacancy", "site": ["Se", "2e", 0, 0, 0.3045]}, "method": {"name": "DD-RSH-CAM supercell at one k-point, with the atoms held where r²SCAN+rVV10 left them after a search in PBEsol, and corrected for its size", "program": "VASP 6.6.1, with our DFT code for the band gap and the permittivities, and pydefect 0.10.1 for the correction", "known_error": "Seven anion vacancies' levels were 0.2 eV from measured ones on average."}, "notes": ["Only the nearest neighbours are listed, so longer bonds may be left out.", "The remaining notes are on the crystal's structure and ground state.", "A real form can lie above another if it is made at high pressure or temperature. DFT can also misrank two forms, as r²SCAN puts rutile above anatase, and hcp Co above bcc.", "The gap in r²SCAN+rVV10 is typically 20 to 30% too narrow, by our tests."], "values": {"host_band_gap_eV": 3.23, "stable_charges": [0], "transition_levels": []}, "structure": {"cell": {"a": 9.272, "c": 6.145}, "sites": [["Rb", "3f", 0.3134, 0, 0], ["Rb", "3g", 0.6479, 0, 0.5], ["Se", "2e", 0, 0, 0.3045], ["Se", "4h", "1/3", "2/3", 0.1969]], "relaxed_in": "r²SCAN+rVV10", "starting_structure": "a calculated one from the Materials Project"}, "ground_state": {"method": "r²SCAN+rVV10", "program": "our DFT code", "energy_above_hull_meV_per_atom": 14, "magnetic_order": "none"}, "notes_on_the_results": {"notes": ["Charges from +2 to −2 were calculated, in a supercell of 48 atoms whose images lie 11.1 Å apart. There, at one mean-value k-point, away from Γ, VASP relaxed eight defect structures with PBEsol, and then, with r²SCAN+rVV10, the best at each charge that the defect held. A relaxation stops, often at its first step in the second functional, once it is predicted to gain under 4 meV more in the first or 8 meV in the second, and that gain is counted. One that runs out of steps may have up to 50 meV left. The size correction (after Kumagai and Oba) uses a static permittivity of 4.7 to 6.8 by axis. Of two sites it is on the one that is lowest at a charge of 0, by 0.18 eV in PBEsol. Its other charges were started only there, and on another site its levels may differ.", "VASP then ran DD-RSH-CAM on one of the defect's structures and on the perfect cell, with the atoms held. Those are the states that were stable in r²SCAN or might become so, and the hybrid hasn't tested any other charge. The valence-band top is the perfect cell's highest level, moved by r²SCAN's step from its k-point to the true top, and the gap of 3.2 eV is DD-RSH-CAM's by our DFT code. DD-RSH-CAM's share of exact exchange falls from 100% at short range to 30% at long range, which is the inverse of the crystal's electronic permittivity, and is half way between at 0.4 Å.", "The defect is neutral at every Fermi level, with no level found in the gap. No positive state was found to be stable in the gap. No negative state was found to be stable in the gap.", "Counting from the valence-band top, the study from r²SCAN+rVV10's energies, in HSE06's gap of 1.9 eV, has no level in the gap.", "At a charge of 0, one Se atom nearby moves 1.1 Å, to lie between two empty sites, and then has 9 Rb at 3.42 to 4.10 Å.", "The remaining notes are on the crystal's structure and ground state.", "The crystal lies 14 meV per atom above another structure of this formula, one built by analogy with a form of RbTe, in space group Pbam."]}, "run_times": {"this_property": ["Our DFT code, r²SCAN DFPT permittivity and Born charges with their ground state (12 atoms, 80 k-points, further k-points of its own for the field's response): 41 s on 16 vCPUs (AMD EPYC).", "Our DFT code, RPA@r²SCAN dielectric matrix at one q-point with its ground state (12 atoms, 2 k-points, 1,909 empty bands, 150 eV screening cutoff): 55 s on 16 vCPUs (AMD EPYC).", "Our DFT code, DD-RSH-CAM single point (12 atoms, 45 k-points): 96 s on 16 vCPUs (AMD EPYC).", "Our DFT code, DD-RSH-CAM's screened stand-in single point with band energies (12 atoms, 45 k-points, bands at 1 k-point): 86 s on 16 vCPUs (AMD EPYC).", "Our DFT code, r²SCAN single point, 2 runs (12 atoms): 17 s (36 k-points) and 27 s (96 k-points) on 4 vCPUs (AMD EPYC).", "Our DFT code, r²SCAN single point with band energies (12 atoms, 36 k-points, bands at 44 k-points): 20 s on 16 vCPUs (AMD EPYC).", "Our DFT code, r²SCAN single point with band energies, 2 runs (12 atoms, 36 k-points): 22 s (bands at 6 k-points) and 25 s (bands at 12 k-points) on 4 vCPUs (AMD EPYC).", "Our DFT code, HSE06 single point with band energies (12 atoms, 45 k-points, bands at 1 k-point): 81 s on 16 vCPUs (AMD EPYC).", "Our DFT code, r²SCAN single point with band energies (12 atoms, 80 k-points, bands at 4 k-points): 17 s on 4 vCPUs (AMD EPYC).", "Our DFT code, r²SCAN DFPT Γ-point phonons, permittivity and Born charges with their ground state (12 atoms, 45 k-points, further k-points of its own for the field's response): 79 s on 16 vCPUs (AMD EPYC).", "pydefect, finite-size charge corrections, 6 runs: 2 to 3 s each on 4 vCPUs, summing to 13 s.", "Its runs, timed or not, include those on the perfect crystal, and the semilocal search for the defect's structures."]}}